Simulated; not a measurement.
{"formula": "Co3Al2Si3O12", "space_group": "Ia-3d", "property": "relaxed structure and ground state", "method": {"name": "r²SCAN+D4", "program": "dft", "in_general": "The crystal is relaxed with density functional theory in a plane-wave PAW code, using r²SCAN+D4, with spin. That is r²SCAN, a meta-GGA functional, with the D4 correction for dispersion forces. DFT starts from a learned potential's guess (PET-MAD or PET-OMat) where that lies near the starting structure, and from the starting structure too where the guess goes far. A few collinear magnetic orders are tried wherever a moment survives, and the relaxation keeps the starting symmetry unless such an order lowers it. All this is at 0 K, for perfectly ordered crystals, without zero-point energy, spin–orbit coupling or a Hubbard U. D4 adds an attraction between pairs of atoms, whose strength goes by their elements, their numbers of neighbours and their estimated charges, and a term for triples. For many elements the pairs' strength can change abruptly with the number of neighbours, which put steps of up to 40 meV per atom in the energies of their measured crystals as we scaled the cells. Such steps turned up with Be, Na, Mg, K, Ca, Cr, Mn, Fe, Co, Ni, Rb, Sr, Tc, Ru, Pd, In, Sn, Cs, Ba, Eu, Re, Os, Tl and Pb, though seldom with some of them. Smaller ones, of up to about 7 meV per atom, also turned up with some of the other elements, most often Mo and W."}, "notes": ["The dispersion term of r²SCAN+D4 can change abruptly with an atom's number of neighbours. As we scaled measured crystals' cells, this put steps of up to 9 meV per atom in the energies of some with Co. We didn't check this crystal or its elements' references for such a step. One could make its cell and energy wrong."], "structure": {"cell": {"a": 11.41}, "sites": [["Co", "24c", 0.125, 0, 0.25], ["Al", "16a", 0, 0, 0], ["Si", "24d", 0.375, 0, 0.25], ["O", "96h", 0.0338, 0.0521, 0.6527]], "relaxed_in": "r²SCAN+D4", "starting_structure": "a measured one from the Crystallography Open Database", "before_relaxation": {"space_group": "Ia-3d", "cell": {"a": 11.46}, "sites": [["Co", "24c", 0.125, 0, 0.25], ["Al", "16a", 0, 0, 0], ["Si", "24d", 0.375, 0, 0.25], ["O", "96h", 0.0336, 0.0512, 0.6529]]}}, "values": {"volume_Å3_per_atom": 9.29, "density_g_per_cm3": 4.53, "formation_energy_eV_per_atom": -2.558, "band_gap_eV": 2.31, "least_direct_gap_eV": 2.31, "magnetic_order": "antiferromagnetic", "net_spin_moment_μB_per_formula_unit": 0.0, "largest_atomic_spin_moment_μB": 2.63}, "measured": ["Measured at an unlisted temperature: a = 11.460 Å (Ross et al., American Mineralogist 81, 61, 1996; COD 9001715). The relaxed volume is 1.3% smaller. In the measured cell, the relaxed fractional coordinates put every atom within 0.02 Å of its measured place."], "notes_on_the_results": {"notes": ["Relaxed Co₃Al₂Si₃O₁₂: space group Ia-3d, 80 atoms in the primitive cell, 9.29 Å³ per atom, 4.53 g/cm³", "Neighbours: Co has 8 O (4 at 2.21 and 4 at 2.31 Å). Al has 6 O at 1.88 Å [AlO₆ octahedron]. Si has 4 O at 1.63 Å [SiO₄ tetrahedron, angles 101 to 114°]. O has 1 Si at 1.63 Å, 1 Al at 1.88 Å (Si–O–Al 130°) and 2 Co at 2.21 and 2.31 Å. The shortest Co–Si distance is 2.85 Å, Co–Al 3.19 Å, Al–Si 3.19 Å, Co–Co 3.49 Å and Si–Si 3.49 Å.", "Formation energy: −2.558 eV per atom, from ferromagnetic fcc Co (space group Fm-3m; r²SCAN+D4 puts this form 26 meV per atom lower than hcp Co), fcc Al (space group Fm-3m), Si (space group Fd-3m) and O₂ molecules.", "Magnetism: antiferromagnetic, with no net moment. Spins are parallel out to 3.49 Å, and opposed in all of the Co–Co pairs at 5.34 Å and in all at 5.71 Å. The moments within atomic spheres, whose radii are about 0.4 of each atom's shortest bond and so grow with it, are Co ±2.63, O ±0.05 μB.", "This is the lowest state found from 22 collinear starts. On the structure relaxed from parallel spins, rougher runs with fewer k-points give the states these energies in meV per Co, by the share of Co–Co pairs that are opposed: this order (none at 3.49 Å, all at 5.34 Å and half at 6.38 Å), −2.4; parallel, 0; 1/4 at 3.49 Å, half at 5.34 Å and half at 6.38 Å, +0.1; 1/3 at 3.49 Å, 2/3 at 5.34 Å and half at 6.38 Å, +0.1. With the full k-points, and relaxed only where that promised a gain, this state lies 2.4 meV per Co below parallel spins. Relaxing this order promised next to no gain, so its structure is the one to which the parallel start relaxed. The list leaves out further states, from +0.2 up.", "Band gap (r²SCAN+D4): 2.31 eV, direct, at H."]}, "run_times": {"this_calculation": ["The learned potential PET-OMat, first guess at the structure, which DFT may not use (80 atoms): 12 s on 4 vCPUs (Intel Xeon).", "r²SCAN+D4 single point, 23 runs (spin-polarised): from 10 s (80 atoms, 2×2×2 k-mesh, light settings) to 85 s (80 atoms, 4×4×4 k-mesh) on 16 vCPUs, summing to 8.7 min.", "r²SCAN+D4 single point, 3 runs (80 atoms, 2×2×2 k-mesh, light settings): from 22 s to 37 s (spin-polarised) on 4 vCPUs (Intel Xeon), summing to 95 s.", "r²SCAN+D4 relaxation (80 atoms, 3×3×3 k-mesh, spin-polarised, 6 steps): 22 s on 16 vCPUs (AMD EPYC).", "r²SCAN+D4 single point with band energies, 3 runs (80 atoms, 4×4×4 k-mesh, spin-polarised): from 95 s (bands at 11 k-points) to 2.9 min (bands at 23 k-points) on 16 vCPUs, summing to 6.1 min.", "Together these used 4.2 vCPU-hours."]}}